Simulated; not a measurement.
{"material": "amorphous SiO₂/largely crystalline HfO₂ with an oxide layer of 75% Eu and 25% Rb", "family": "dipole layers between amorphous silica and largely crystalline hafnia", "design": {"dopant": "Rb", "codopant": "Eu", "share": 75}, "added_cations_1e14_per_cm2": {"Eu": 5.44, "Rb": 1.81}, "method": "Learned potentials made this structure. NEP89 quenched the two films, and PET-MAD relaxed them, and then, with every mass set to 25 u, melted the middle of the stack at 5000 K, held it at 3200 K for 4.5 ps, cooled it to 1400 K in 9 ps and then to 100 K, and relaxed it. r²SCAN in VASP at 420 eV (PAW, Γ point, dipole correction) then relaxed it for up to 12 steps, towards 0.12 eV/Å. Atoms tagged 0 stayed where the potentials put them, and those tagged 2 moved as one body. A threshold shift is the vacuum step of a blank, which is the same stack with a layer of HfO₂, less this stack's. The learned potential is poor for open 4f shells, so it melted Y in place of Eu, and only the DFT relaxation tells the two apart. There Eu is trivalent, with its 4f electrons held in the core, so their levels are left out of the gap. Our DFT code has no PAW file of Eu, Gd or Yb with 4f in the core, so VASP calculated these cells. The undoped ones are our DFT code's.", "check_against_measurements": "This method missed its check: for six elements, differences between mean shifts were 0.32 V off, where 0.25 was allowed and predicting no change gives 0.44. That supports a large change's direction, and not its size. The other quantities are unchecked. No measured shift was compared for Eu. No measured shift was compared for Rb.", "limits": "There is no silicon channel, gate metal or fixed charge, and the layer was put at the interface by hand. The potentials have no explicit long-range electrostatics. PET-MAD's energies favour large dipoles more than r²SCAN's do, so it probably exaggerates differences between layers. The slab's free faces can set its gap. The melt's height is fixed by an assumed volume for each oxide, which the added thickness mostly repeats.", "note": "This is one small glass. Its step scatters from glass to glass by 0.6 to 1.2 V, depending on the layer, so only the mean of many is a prediction. A state's shares are of its weight inside VASP's PAW spheres, and another division would give other shares.", "zero_of_the_shifts": "The blank only adds HfO₂ to HfO₂, which should shift nothing, yet its vacuum step lies 0.26 ± 0.05 V from that of the stack with no layer, for an unknown cause. So the zero of these shifts is unsure by about that much, and those from the blank were mostly more negative than the measured ones.", "threshold_shift_of_all_cells_V": {"mean": -0.809, "standard_error": 0.083, "cells": 127, "mean_from_the_stack_with_no_layer": -0.547}, "r2SCAN": {"vacuum_step_hafnia_less_silica_eV": -0.34, "slab_gap_eV": 3.94, "highest_filled_state_shares": {"O": 0.9, "Si": 0.0, "Hf": 0.04, "Rb": 0.0, "Eu": 0.06}, "lowest_empty_state_shares": {"O": 0.52, "Si": 0.39, "Hf": 0.0, "Rb": 0.04, "Eu": 0.04}, "threshold_shift_V": -1.556, "largest_force_left_eV_per_angstrom": 0.103, "dopants": {"Eu": {"effective_coordination_number": 4.91, "oxygen_bond_angstrom": 2.278, "share_of_its_oxygens_on_Si": 0.58, "share_of_its_oxygens_on_Hf": 0.5}, "Rb": {"effective_coordination_number": 6.94, "oxygen_bond_angstrom": 3.091, "share_of_its_oxygens_on_Si": 0.87, "share_of_its_oxygens_on_Hf": 0.13}}, "Si_O_Si_bridges": 41, "oxygens_on_one_Si": 14, "O_O_bonds": 0}, "structure_from_the_learned_potentials": {"cell_angstrom": [10.5, 10.5, 29.0], "elements": "O O O O Si Si O Si Si Si Si O O Si O O O O Si O O O Si O O O Si Si O Si Si Si Si O O O O Si O O O Si O Si O O O O Si O O O O O O Si Si O Si O O O O O Si O O O O Si O O Hf O O O O O O O O O O O O O O Hf O Hf O Hf O O Hf O O O O O Hf Hf O Hf O O O O O Hf O Hf Hf Hf O Hf O Hf O Hf O O O O O O Hf Hf Hf O Hf O O O Hf Hf Hf O O O O Hf Hf O Rb O O O O O Eu Eu Eu Rb Eu O O O Eu O O Eu", "tags": "111001101011111101001001001001000101011101111011100000110100111010100101112111121122211222112212121121212222222112221212121211122212112121121112111111111111111111", "positions_angstrom": [[1.348, 4.44, 11.328], [0.753, 8.369, 14.457], [0.418, 8.405, 11.963], [1.158, 9.436, 7.192], [10.282, 9.322, 7.998], [4.181, 6.981, 12.546], [2.067, 3.693, 13.838], [3.871, 9.848, 6.506], [10.456, 7.741, 10.577], [7.702, 5.45, 6.458], [4.289, 0.01, 9.356], [4.405, 7.863, 11.126], [1.023, 6.725, 9.925], [1.444, 8.13, 15.928], [3.064, 1.74, 12.719], [9.222, 6.723, 10.911], [6.388, 6.367, 6.258], [10.202, 2.804, 12.884], [8.786, 3.986, 8.851], [4.925, 8.612, 6.336], [10.336, 4.336, 9.148], [4.45, 1.598, 8.828], [5.206, 7.167, 7.019], [8.814, 0.786, 14.354], [5.641, 7.363, 8.584], [8.546, 9.056, 5.418], [3.681, 0.241, 12.416], [4.771, 2.083, 7.314], [7.656, 3.997, 5.723], [1.111, 5.108, 9.782], [1.164, 9.407, 5.58], [3.706, 4.853, 7.914], [9.131, 0.048, 5.821], [4.647, 4.64, 9.211], [3.899, 6.18, 6.979], [8.049, 4.312, 10.288], [9.299, 10.493, 7.451], [7.856, 5.828, 11.007], [5.838, 3.209, 12.007], [5.107, 7.522, 13.735], [9.624, 7.906, 7.538], [9.135, 2.377, 14.087], [5.132, 0.15, 13.089], [6.606, 4.086, 13.129], [5.651, 9.622, 9.717], [0.422, 7.996, 5.172], [3.551, 0.21, 10.763], [6.828, 7.067, 10.694], [5.613, 7.951, 10.067], [3.931, 3.467, 7.083], [6.352, 2.299, 7.182], [4.395, 0.877, 6.271], [0.125, 0.099, 5.115], [2.744, 9.601, 5.321], [5.86, 4.64, 14.411], [0.725, 4.13, 12.985], [9.46, 7.758, 5.902], [9.689, 2.88, 15.533], [7.792, 2.586, 6.529], [8.871, 6.288, 5.682], [7.505, 5.335, 12.5], [7.659, 2.908, 13.666], [4.328, 5.457, 12.141], [8.246, 1.367, 5.539], [2.659, 2.205, 14.28], [8.867, 2.793, 7.74], [10.449, 5.24, 13.833], [2.251, 5.004, 8.613], [7.91, 5.144, 8.063], [1.614, 8.419, 13.068], [3.472, 9.816, 8.094], [10.286, 9.089, 9.613], [2.037, 2.519, 18.681], [3.247, 5.861, 20.053], [1.536, 9.5, 23.883], [2.992, 7.836, 18.411], [3.889, 5.939, 16.658], [6.124, 0.772, 18.349], [6.626, 2.45, 16.422], [6.778, 6.001, 23.885], [0.532, 9.451, 19.754], [2.58, 7.152, 12.921], [1.85, 7.749, 22.066], [9.594, 9.504, 23.833], [9.59, 6.009, 23.84], [5.924, 7.61, 17.971], [8.469, 2.368, 20.148], [5.631, 0.752, 23.454], [4.381, 4.259, 21.872], [8.223, 6.005, 22.363], [1.134, 6.616, 16.491], [4.606, 7.682, 19.727], [4.381, 0.752, 21.868], [7.106, 4.254, 22.07], [7.394, 6.055, 18.309], [7.105, 0.753, 22.069], [0.781, 0.972, 18.155], [4.337, 6.012, 23.831], [5.82, 6.06, 19.988], [8.753, 4.203, 18.218], [5.635, 4.253, 23.457], [4.705, 0.747, 19.788], [7.105, 7.753, 22.072], [4.77, 4.312, 19.792], [1.854, 0.752, 22.065], [9.633, 0.753, 21.879], [9.592, 2.503, 23.834], [6.78, 9.503, 23.885], [1.851, 4.256, 22.06], [2.969, 9.501, 22.349], [4.338, 9.504, 23.822], [9.77, 0.796, 19.714], [2.078, 9.68, 18.495], [0.388, 0.751, 23.46], [9.632, 4.256, 21.88], [5.63, 7.752, 23.458], [0.529, 2.631, 20.028], [0.389, 4.252, 23.461], [3.492, 3.943, 18.176], [0.386, 7.75, 23.464], [0.524, 6.258, 19.372], [1.535, 5.998, 23.884], [8.495, 9.621, 20.217], [1.535, 2.505, 23.877], [3.303, 0.814, 18.283], [3.255, 2.48, 20.284], [7.22, 2.505, 18.369], [2.971, 6.003, 22.352], [8.221, 9.503, 22.362], [4.338, 2.504, 23.822], [10.042, 4.421, 19.698], [6.779, 2.503, 23.881], [6.147, 4.36, 18.155], [5.737, 9.374, 19.807], [8.223, 2.503, 22.36], [9.776, 7.832, 19.805], [2.97, 2.504, 22.347], [3.245, 9.584, 20.242], [5.789, 2.563, 19.94], [9.633, 7.75, 21.879], [8.564, 6.007, 20.169], [2.389, 5.829, 18.036], [7.072, 9.475, 18.192], [4.38, 7.752, 21.87], [7.516, 1.043, 11.275], [1.562, 1.339, 15.068], [0.687, 9.179, 16.932], [2.537, 9.727, 12.951], [8.648, 0.682, 17.967], [8.056, 5.999, 16.432], [10.314, 0.682, 16.139], [9.938, 4.986, 16.12], [4.02, 3.749, 11.096], [8.309, 7.609, 14.006], [6.175, 0.928, 14.983], [2.959, 8.653, 15.871], [0.963, 4.193, 17.937], [8.512, 7.915, 18.28], [4.878, 7.767, 15.865], [6.428, 9.586, 16.207], [4.064, 2.252, 15.118], [4.973, 3.992, 16.2]]}, "structure_after_r2SCAN": {"cell_angstrom": [10.5, 10.5, 29.0], "elements": "O O O O Si Si O Si Si Si Si O O Si O O O O Si O O O Si O O O Si Si O Si Si Si Si O O O O Si O O O Si O Si O O O O Si O O O O O O Si Si O Si O O O O O Si O O O O Si O O Hf O O O O O O O O O O O O O O Hf O Hf O Hf O O Hf O O O O O Hf Hf O Hf O O O O O Hf O Hf Hf Hf O Hf O Hf O Hf O O O O O O Hf Hf Hf O Hf O O O Hf Hf Hf O O O O Hf Hf O Rb O O O O O Eu Eu Eu Rb Eu O O O Eu O O Eu", "tags": "111001101011111101001001001001000101011101111011100000110100111010100101112111121122211222112212121121212222222112221212121211122212112121121112111111111111111111", "positions_angstrom": [[1.384, 4.529, 11.245], [0.782, 8.568, 14.409], [0.474, 8.461, 11.916], [1.158, 9.436, 7.192], [10.282, 9.322, 7.998], [4.215, 7.078, 12.467], [2.151, 3.821, 13.694], [3.871, 9.848, 6.506], [10.516, 7.797, 10.538], [7.702, 5.45, 6.458], [4.297, 0.015, 9.332], [4.406, 7.934, 11.035], [1.072, 6.797, 9.848], [1.595, 8.303, 15.823], [3.149, 1.849, 12.592], [9.288, 6.776, 10.815], [6.388, 6.367, 6.258], [10.284, 2.933, 12.715], [8.786, 3.986, 8.851], [4.925, 8.612, 6.336], [10.332, 4.388, 9.107], [4.45, 1.598, 8.828], [5.206, 7.167, 7.019], [8.89, 0.921, 14.132], [5.641, 7.363, 8.584], [8.546, 9.056, 5.418], [3.724, 0.321, 12.341], [4.771, 2.083, 7.314], [7.656, 3.997, 5.723], [1.105, 5.175, 9.733], [1.164, 9.407, 5.58], [3.706, 4.853, 7.914], [9.131, 0.048, 5.821], [4.699, 4.666, 9.159], [3.899, 6.18, 6.979], [8.073, 4.356, 10.282], [9.299, 10.493, 7.451], [7.91, 5.921, 10.936], [5.916, 3.332, 11.915], [5.231, 7.652, 13.56], [9.624, 7.906, 7.538], [9.231, 2.514, 13.919], [5.197, 0.236, 12.952], [6.693, 4.225, 13.015], [5.693, 9.674, 9.656], [0.422, 7.996, 5.172], [3.539, 0.206, 10.711], [6.901, 7.186, 10.651], [5.65, 8.016, 10.029], [3.931, 3.467, 7.083], [6.352, 2.299, 7.182], [4.395, 0.877, 6.271], [0.125, 0.099, 5.115], [2.744, 9.601, 5.321], [5.926, 4.849, 14.237], [0.801, 4.251, 12.85], [9.46, 7.758, 5.902], [9.823, 3.002, 15.348], [7.792, 2.586, 6.529], [8.871, 6.288, 5.682], [7.6, 5.471, 12.434], [7.752, 3.06, 13.544], [4.313, 5.555, 12.055], [8.246, 1.367, 5.539], [2.779, 2.353, 14.148], [8.867, 2.793, 7.74], [10.532, 5.395, 13.646], [2.251, 5.004, 8.613], [7.91, 5.144, 8.063], [1.657, 8.546, 13.025], [3.472, 9.816, 8.094], [10.302, 9.141, 9.602], [2.256, 2.74, 18.482], [3.499, 6.125, 19.843], [1.805, 9.757, 23.63], [3.229, 8.09, 18.199], [4.08, 6.183, 16.529], [6.384, 1.004, 18.153], [6.853, 2.684, 16.255], [7.048, 6.258, 23.633], [0.775, 9.7, 19.593], [2.637, 7.287, 12.913], [2.12, 8.006, 21.813], [9.863, 9.761, 23.58], [9.859, 6.266, 23.588], [6.173, 7.868, 17.821], [8.736, 2.636, 19.913], [5.9, 1.009, 23.202], [4.65, 4.516, 21.62], [8.492, 6.262, 22.111], [1.352, 6.77, 16.321], [4.849, 7.932, 19.508], [4.65, 1.009, 21.615], [7.375, 4.511, 21.817], [7.602, 6.308, 18.132], [7.374, 1.01, 21.817], [1.018, 1.177, 17.961], [4.606, 6.269, 23.578], [6.052, 6.306, 19.781], [8.968, 4.442, 18.01], [5.904, 4.51, 23.205], [4.95, 0.998, 19.555], [7.374, 8.01, 21.82], [5.008, 4.557, 19.58], [2.123, 1.009, 21.813], [9.902, 1.01, 21.627], [9.862, 2.76, 23.582], [7.048, 9.76, 23.633], [2.12, 4.512, 21.808], [3.238, 9.758, 22.097], [4.607, 9.761, 23.57], [10.026, 1.034, 19.5], [2.313, 9.924, 18.33], [0.657, 1.008, 23.208], [9.901, 4.512, 21.628], [5.899, 8.009, 23.206], [0.77, 2.856, 19.817], [0.658, 4.509, 23.209], [3.68, 4.184, 18.011], [0.655, 8.007, 23.211], [0.762, 6.493, 19.164], [1.804, 6.255, 23.631], [8.731, 9.863, 19.966], [1.804, 2.762, 23.624], [3.543, 1.052, 18.058], [3.504, 2.717, 20.05], [7.452, 2.756, 18.183], [3.24, 6.26, 22.1], [8.49, 9.76, 22.109], [4.607, 2.761, 23.569], [10.268, 4.639, 19.478], [7.048, 2.76, 23.629], [6.382, 4.601, 17.986], [5.969, 9.627, 19.614], [8.492, 2.76, 22.108], [10.038, 8.073, 19.564], [3.239, 2.762, 22.095], [3.498, 9.842, 20.01], [6.026, 2.808, 19.715], [9.902, 8.007, 21.627], [8.818, 6.259, 19.938], [2.594, 6.055, 17.885], [7.333, 9.708, 18.057], [4.649, 8.008, 21.617], [7.471, 1.151, 11.14], [1.71, 1.468, 14.932], [0.864, 9.286, 16.901], [2.546, 9.869, 12.893], [8.888, 0.91, 17.781], [8.172, 6.225, 16.238], [10.426, 0.736, 15.952], [10.088, 5.168, 15.94], [4.004, 3.775, 11.058], [8.327, 7.815, 13.868], [6.383, 1.108, 14.816], [3.078, 8.881, 15.646], [1.176, 4.41, 17.769], [8.757, 8.137, 18.062], [5.054, 8.009, 15.713], [6.726, 9.787, 16.049], [4.193, 2.43, 14.947], [5.114, 4.186, 16.065]]}, "run_times": ["melt and quench of 2 cells with the learned potential PET-MAD, 64 runs (162 atoms): 2,958 to 5,435 s each on 4 vCPUs (AMD EPYC, Intel Xeon).", "r²SCAN relaxation in VASP, 127 runs (162 atoms): 1,085 to 6,194 s each on 16 vCPUs (AMD EPYC, Intel Xeon).", "HSE06 single point in VASP, 4 runs (162 atoms): 1,265 to 1,934 s each on 16 vCPUs (AMD EPYC, Intel Xeon)."]}